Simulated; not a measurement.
{"material": "amorphous Ge₇Se₅₃Te₄₀", "family": "infrared chalcogenide glasses", "design": {"base": "Se", "second": "Te", "second_percent": 40, "third": "Ge", "third_percent": 7, "fourth": null, "fourth_percent": 0}, "nominal_atomic_percent": {"Ge": 7.0, "Se": 53.0, "Te": 40.0}, "method": "One cell of this glass. A learned potential (a NEP) made a melt of about 100 atoms at 1400 K. The DFT code then cooled it on r²SCAN+rVV10's own forces, from 1200 to 300 K at 14 K/ps under 0.3 GPa, at Γ, with large-core PAW datasets, a cutoff of 300 eV, a smearing of 0.15 eV, steps of 10 fs and a loose convergence of the electrons. It then relaxed the atoms and the volume at 0 K, with its usual datasets. One cell's values scatter about the glass's. The load was chosen to bring six trial glasses near their measured densities when a learned potential cooled them. So fast a quench leaves more disorder than a real glass has, and the composition may really crystallise or unmix. The DFT code calculated the cells in r²SCAN+rVV10 at Γ, without spin. A cell counts as relaxed if no force is over 0.15 eV/Å. A learned potential proposes how the ions follow a strain or a field, and directions in which it slides are pinned. That can leave one cell's modulus a fifth too high. The moduli are Voigt's averages, an upper bound. Neighbours are counted within 0.4 Å of the sum of their covalent radii but not across four-membered rings, and their means are over the atoms. The mean bond length averages each kind of bond's median. The formation energy is from the elements' crystals, in the same build and at the same cutoff but on their own k-meshes, with no correction. The electrons' responses are plain r²SCAN's. ε∞ and the Born charges are by perturbation theory, on a shifted 2×2×2 mesh. The spectrum is the DFT code's, of independent electrons on a 2×2×2 mesh, with the empty bands raised by HSE06's shift. Tauc's line is fitted where α is 100,000 to 400,000 per cm. The index is at 1550 nm, from that spectrum alone. The index leaves out the defects' absorption, below the Tauc gap or under 0.25 eV in r²SCAN. From that cut up to the foot of the range of Tauc's fit, or to 0.2 eV above the cut if that is higher, ε₂ is capped by a curve of Tauc's form, (1 − cut/E)², which is scaled to meet the spectrum there, so that ε₂ falls to zero with no step. That shape is a choice. The cut, and the share of ε₂ that the cap keeps, are the whole glass's. A nearly gapless cell's index can be a fifth from the others'. In plain r²SCAN this cell's gap is 0.87 eV at Γ, but 0.77 eV on the spectrum's mesh, so a gap at Γ overstates its band gap.", "check_against_measurements": "None of these values has been checked against measurements.", "atoms_in_the_cell": {"Ge": 7, "Se": 53, "Te": 40}, "density_g_per_cm3": 4.875, "youngs_modulus_gpa": null, "mean_coordination": 2.26, "mean_bond_length_angstrom": 2.54, "formation_energy_ev_per_atom": 0.035, "static_dielectric_constant": 16.376, "refractive_index": 3.381, "tauc_gap_ev": null, "bulk_modulus_gpa": null, "shear_modulus_gpa": null, "electronic_dielectric_constant": 10.737, "hse06_gap_between_levels_at_gamma_ev": 1.182, "failures": [], "structure_relaxed_by_dft": {"cubic_cell_side_angstrom": 14.944, "positions_angstrom": {"Ge": [[14.675, 1.877, 8.016], [11.579, 9.869, 2.45], [5.822, 13.592, 4.217], [7.183, 14.576, 7.438], [6.659, 5.026, 2.437], [11.959, 1.805, 5.877], [4.307, 12.437, 7.369]], "Se": [[9.7, 2.637, 2.941], [13.258, 11.06, 3.637], [12.473, 0.96, 8.034], [2.29, 12.401, 8.594], [1.497, 8.957, 7.174], [3.066, 7.094, 14.173], [12.269, 7.841, 1.445], [4.474, 5.508, 12.771], [6.031, 0.522, 2.728], [8.742, 6.093, 1.927], [13.424, 3.621, 14.417], [7.762, 13.255, 5.519], [3.149, 4.584, 9.301], [13.121, 0.601, 11.304], [6.376, 3.537, 0.594], [14.065, 13.471, 10.945], [12.873, 4.023, 5.657], [7.612, 8.019, 8.356], [12.963, 9.804, 5.623], [6.707, 10.771, 13.112], [1.279, 1.051, 14.906], [3.915, 1.614, 2.949], [3.928, 1.167, 12.273], [9.229, 0.476, 8.151], [2.274, 8.516, 10.71], [6.79, 3.986, 4.506], [3.024, 12.135, 12.236], [14.245, 4.198, 7.708], [3.882, 13.941, 5.544], [8.42, 2.322, 11.838], [5.827, 8.703, 12.395], [0.288, 5.692, 2.72], [10.467, 11.883, 12.216], [6.661, 3.341, 8.344], [5.637, 10.503, 6.984], [12.554, 8.131, 12.882], [8.19, 8.438, 2.026], [2.996, 2.368, 14.056], [1.125, 4.747, 12.21], [7.777, 13.059, 14.928], [12.963, 0.432, 4.175], [0.882, 1.671, 10.062], [4.708, 6.394, 2.719], [10.963, 6.779, 6.808], [5.457, 11.603, 2.961], [1.078, 0.946, 6.253], [14.543, 14.248, 5.479], [10.772, 11.103, 0.547], [13.378, 2.516, 1.532], [14.937, 12.791, 1.208], [10.633, 4.914, 12.133], [5.566, 14.838, 13.448], [2.899, 2.309, 8.913]], "Te": [[1.567, 10.768, 0.953], [8.891, 9.915, 11.887], [13.34, 9.756, 9.276], [2.344, 5.789, 7.051], [8.309, 6.114, 9.855], [0.575, 11.355, 7.004], [9.56, 9.225, 4.057], [11.35, 8.354, 10.54], [1.111, 10.661, 11.782], [10.557, 8.441, 14.443], [4.647, 8.117, 0.83], [2.149, 14.853, 2.144], [0.505, 5.285, 14.657], [3.76, 11.845, 14.773], [8.861, 5.765, 5.321], [10.143, 13.023, 9.932], [8.992, 0.128, 1.139], [7.682, 14.895, 11.982], [12.404, 4.4, 10.272], [12.531, 12.398, 8.643], [10.275, 2.891, 13.629], [13.986, 12.668, 13.596], [5.095, 8.735, 5.185], [0.917, 3.405, 3.634], [5.675, 1.657, 6.742], [7.871, 11.55, 2.056], [5.051, 6.655, 6.963], [9.938, 8.942, 7.662], [12.204, 14.805, 13.821], [14.474, 6.14, 10.801], [1.605, 8.249, 4.738], [4.6, 9.186, 10.178], [6.703, 5.389, 13.808], [5.883, 13.273, 9.27], [11.383, 13.717, 1.529], [3.176, 3.975, 5.039], [9.04, 4.246, 7.674], [9.362, 1.715, 5.533], [11.761, 4.088, 2.792], [13.904, 7.369, 4.548]]}}, "notes_on_the_results": {"why_null": "Values of tauc_gap_ev that aren't known to be sound are left out. Values of youngs_modulus_gpa, bulk_modulus_gpa and shear_modulus_gpa that aren't known to be sound are left out."}, "run_times": ["melt and quench on a learned NEP in LAMMPS, and an anneal on PET-MAD-S 1.6, of which only 4 hot melts are used here, 6 runs (100 atoms): 977 to 1,193 s each on 4 vCPUs (AMD EPYC).", "r²SCAN+rVV10 dynamics in the DFT code, for one of a quench's four stages, 16 runs (100 atoms): 188 to 284 s each on one H100.", "r²SCAN+rVV10 relaxation, 4 runs (100 atoms): 148 to 220 s each on 8 vCPUs (AMD EPYC).", "r²SCAN optical spectrum and HSE06 levels in the DFT code, 4 runs (100 atoms): 137 to 565 s each on 16 vCPUs (AMD EPYC, Intel Xeon).", "r²SCAN+rVV10 elastic constants in the DFT code, with the ions' moves proposed by the learned potential PET-MAD-S 1.6, 4 runs (100 atoms): 246 to 605 s each on 16 vCPUs (AMD EPYC, Intel Xeon).", "r²SCAN response to a field in the DFT code, 4 runs (100 atoms): 22 to 28 s each on one H100.", "r²SCAN+rVV10 force constants in the DFT code, along moves proposed by the learned potential PET-MAD-S 1.6, 4 runs (100 atoms): 118 to 205 s each on 16 vCPUs (AMD EPYC, Intel Xeon)."]}